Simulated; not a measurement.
{"formula": "GaAs", "crystal": "GaAs", "space_group": "F-43m", "property": "how much a point defect lowers the lattice thermal conductivity", "of": {"defect": "Zn on Ga's site", "site": "4a (0, 0, 0)", "charge": -1, "unpaired_electrons": 0, "guest's_distance_from_that_site_in_r²SCAN_Å": 0.0, "masses_amu": {"Zn": 65.4, "Ga": 69.7}, "1e20_per_cm3_as_percent_of_the_atoms": 0.23}, "series": ["Defects on Ga's site in GaAs, at a charge of −1, as scatterers of heat", "Zn on Ga's site in GaAs, at each charge, as a scatterer of heat", "Zn on Ga's site in different crystals, at a charge of −1, as a scatterer of heat"], "method": {"programs": "VASP 6.6.1 for the forces, phono3py 4.13 for three-phonon scattering and the Boltzmann equation, FourPhonon 1.3 for four-phonon scattering, and our own scripts for the sum over the three lowest branches, isotope scattering (by Tamura's formula), relaxations, force constants and T-matrix", "steps": ["The defect's spin and starting structure were taken from a separate search of ours in VASP, among several structures. By that search's energies in r²SCAN, set against HSE06's band edges, this is its stable charge for Fermi levels from 0.03 to 1.36 eV above the valence-band top, in a gap of 1.36 eV.", "It was relaxed in r²SCAN in supercells of 64 and 216 sites, and from r²SCAN's structure in HSE06 and in PBEsol in 64, each at that method's own lattice constants, in a uniform background charge. Since one k-point can distort a defect in the small supercell, r²SCAN relaxed it there with 4 symmetric ones, and the force that one alone then leaves was taken out of the other two methods' relaxations. Its distances and stretching constants are given for the large supercell in r²SCAN, and for the small one in the other two.", "In each of those, force constants were calculated for the guest and its first neighbours, and for any far-moved or spin-bearing atoms and their neighbours, by moves of ±0.02 Å, with symmetry used for equivalent atoms. In r²SCAN's small supercell that was done for the nearest 17 atoms, out to about the second neighbours, and every method takes the outer ones' part from there. HSE06 and PBEsol take the change from the small supercell to the large one from r²SCAN. Further out, to about 11 Å, the change in the force constants comes from the defect's strain and the pure crystal's third-order constants.", "Each phonon's rate of scattering is the T-matrix's, which holds to all orders for one defect in an endless crystal (after Mingo and others, 2010). It's averaged over the defect's orientations, multiplied by the concentration, and added to the phonon's other rates. A rate that is given for a frequency is a weighted mean over the phonons within about 12% of it, each scaled to it as the fourth power (or within about 20% and as the square, for the pure crystal's). So near a sharp resonance it can be far from the rate at that very frequency. Mass and bonds interfere, so their separate parts don't add up to the whole. A resonance here is a frequency at which one scattering channel's phase shift rises through an odd multiple of π/2, where that channel scatters as strongly as it can. It may be sharp or very broad, and is counted only if the shift goes on by at least 0.1π before it falls back. The shifts are found with the crystal's spectrum smoothed over about 0.2% of its highest frequency, so a resonance that needs a sharper feature of that spectrum, such as a flat band's edge, isn't counted. In 200 tests on coarser grids of frequencies and wavevectors, 96% gave the same result within 3%. In the others the lowest resonance moved by up to 60%, or was found on only one grid.", "The pure crystal was relaxed in each method, at 0 K and with no thermal expansion. HSE06's was relaxed in r²SCAN with the hybrid's change in the forces and stress added, as found in a supercell of 64 atoms.", "Its harmonic force constants come from moving each atom by ±0.02 Å, in r²SCAN in a supercell of 216 atoms. HSE06's and PBEsol's are those, plus the method's own difference from r²SCAN in 64 atoms. Each supercell has one k-point, away from Γ, and a cutoff of 420 eV. The host's Ga has its d shell in the PAW core. The dipoles' long-range part has VASP's Born charges in PBEsol, and the electronic permittivity in r²SCAN from our DFT code. It's multiplied by 1.01 in HSE06 and 0.88 in PBEsol, as fitted to their distant force constants.", "Its third- and fourth-order constants were fitted to the forces in small, randomly shaken supercells, in r²SCAN and in PBEsol. HSE06 has no fit of its own. It takes r²SCAN's, with the third order multiplied by 1.03, the ratio of the two methods' cubic forces in one shaken supercell.", "The conductivity is the lattice's alone, with three-phonon, four-phonon and natural isotope scattering, and is a mean over directions unless one is named. Relaxation times were summed over a mesh of 29,791 wavevectors, except in the three lowest branches, which our own script summed over 6,000 distinct ones that crowd towards Γ. There the three- and four-phonon rates are interpolated, with the three-phonon ones near Γ calculated on meshes two and four times as fine. For longer waves than were calculated, both are taken to fall as the square of the frequency. What the full solution of the Boltzmann equation adds to the relaxation times' result was taken from a mesh of 9,261 wavevectors, and the tunnelling between branches was added."], "known_error": "This method missed our pass mark against measurements at 300 K. For 11 impurities that give few free carriers, r²SCAN's added thermal resistivity is typically off by a factor of 1.6, either way, where the mark was 1.5. The worst three are off by 2.5 to 3, and the conductivity itself typically by 22%. Of 21 pairs of their samples that differ clearly, 15 are in the right order. A twelfth impurity gave no result. It's much worse for dopants that give free carriers. For five in Si, 3C-SiC and GaN, the measured added resistivity is typically four times r²SCAN's, and can be far more, probably because the carriers' own scattering is left out. So these values aren't those of a crystal with that many free carriers. The change in the force constants is cut off beyond the nearest atoms, in every method alike. Against r²SCAN's own forces for a frozen sound wave, on ten dopants, that put the bonds' part of the scattering off by about 10% in the middle of the acoustic band, and by a typical factor of 1.5 (2.7 at worst) at the lowest frequencies tested, either way. Against published calculations of 12 defects, r²SCAN's added resistivity is within 40% for nine. For three shallow dopants it's about two to four times smaller than theirs, which we haven't explained."}, "results": {"r²SCAN": {"mean_conductivity_at_300_K_without_free_carriers_W_per_m_K": {"pure": 43.2, "1e17 per cm³": 43.2, "1e18 per cm³": 43.1, "1e19 per cm³": 42.7, "1e20 per cm³": 39.2, "1e21 per cm³": 27.1}, "defects_per_cm3_that_lower_it_by": {"a tenth": 1.1e+20, "half": "over 1e21"}, "with_1e20_defects_per_cm3": {"fall_at_300_K_percent": 9.1, "added_thermal_resistivity_at_300_K_m_K_per_kW": 2.3, "conductivity_at_300_K_with_part_of_the_scattering_W_per_m_K": {"the change of mass alone": 43.1, "the change of the bonds alone": 38.7}, "other_conductivities_W_per_m_K": {"at 200 K": {"pure": 70.5, "with_defects": 61.2}, "at 400 K": {"pure": 30.7, "with_defects": 28.7}, "at 600 K": {"pure": 19.0, "with_defects": 18.3}, "with boundaries that limit free paths to 20 nm, at 300 K": {"pure": 7.19, "with_defects": 6.72}, "with boundaries that limit free paths to 100 nm, at 300 K": {"pure": 16.6, "with_defects": 15.0}, "with boundaries that limit free paths to 1000 nm, at 300 K": {"pure": 31.2, "with_defects": 28.0}}, "below_which_half_of_the_heat_is_carried_by_relaxation_times_at_300_K": {"frequency_THz": {"pure": 1.8}, "free_path_nm": {"pure": 190}}, "mean_scattering_rates_of_phonons_at_300_K_per_ns": {"0.5 THz": {"by_the_defects": 0.003, "by_their_mass_alone": 4.3e-05, "by_their_bonds_alone": 0.003, "in_the_pure_crystal": 2.2}, "1 THz": {"by_the_defects": 0.056, "by_their_mass_alone": 0.00084, "by_their_bonds_alone": 0.058, "in_the_pure_crystal": 4.8}, "1.5 THz": {"by_the_defects": 0.51, "by_their_mass_alone": 0.0066, "by_their_bonds_alone": 0.57, "in_the_pure_crystal": 9.0}, "2 THz": {"by_the_defects": 4.6, "by_their_mass_alone": 0.054, "by_their_bonds_alone": 5.9, "in_the_pure_crystal": 30}, "3 THz": {"by_the_defects": 10, "by_their_mass_alone": 0.18, "by_their_bonds_alone": 12, "in_the_pure_crystal": 49}, "4 THz": {"by_the_defects": 0.54, "by_their_mass_alone": 0.029, "by_their_bonds_alone": 0.57, "in_the_pure_crystal": 85}}}, "lowest_resonance": "none up to 4.7 THz, below which over 90% of the pure crystal's heat is carried", "the_guest's_neighbours": [{"to": "4 As", "distance_Å": 2.44, "stretching_constant_eV_per_Å2": 4.8}], "Ga's_neighbours_in_the_pure_crystal": [{"to": "4 As", "distance_Å": 2.46, "stretching_constant_eV_per_Å2": 5.9}], "principal_stiffnesses_against_moving_that_atom_alone_eV_per_Å2": {"Zn": [7.1, 7.1, 7.1], "Ga in the pure crystal": [9.6, 9.6, 9.6]}}, "HSE06": {"mean_conductivity_at_300_K_without_free_carriers_W_per_m_K": {"pure": 46.9, "1e17 per cm³": 46.9, "1e18 per cm³": 46.8, "1e19 per cm³": 46.2, "1e20 per cm³": 41.6, "1e21 per cm³": 27.5}, "defects_per_cm3_that_lower_it_by": {"a tenth": 8.5e+19, "half": "over 1e21"}, "with_1e20_defects_per_cm3": {"fall_at_300_K_percent": 11, "added_thermal_resistivity_at_300_K_m_K_per_kW": 2.7, "conductivity_at_300_K_with_part_of_the_scattering_W_per_m_K": {"the change of mass alone": 46.8, "the change of the bonds alone": 40.9}, "other_conductivities_W_per_m_K": {"at 200 K": {"pure": 76.5, "with_defects": 64.2}, "at 400 K": {"pure": 33.4, "with_defects": 30.6}, "at 600 K": {"pure": 20.8, "with_defects": 19.7}, "with boundaries that limit free paths to 20 nm, at 300 K": {"pure": 7.42, "with_defects": 6.82}, "with boundaries that limit free paths to 100 nm, at 300 K": {"pure": 17.3, "with_defects": 15.3}, "with boundaries that limit free paths to 1000 nm, at 300 K": {"pure": 33.3, "with_defects": 29.0}}, "below_which_half_of_the_heat_is_carried_by_relaxation_times_at_300_K": {"frequency_THz": {"pure": 1.8}, "free_path_nm": {"pure": 220}}, "mean_scattering_rates_of_phonons_at_300_K_per_ns": {"0.5 THz": {"by_the_defects": 0.0037, "by_their_mass_alone": 4.1e-05, "by_their_bonds_alone": 0.0037, "in_the_pure_crystal": 1.9}, "1 THz": {"by_the_defects": 0.068, "by_their_mass_alone": 0.00079, "by_their_bonds_alone": 0.07, "in_the_pure_crystal": 4.4}, "1.5 THz": {"by_the_defects": 0.59, "by_their_mass_alone": 0.006, "by_their_bonds_alone": 0.66, "in_the_pure_crystal": 7.9}, "2 THz": {"by_the_defects": 6.4, "by_their_mass_alone": 0.048, "by_their_bonds_alone": 8.2, "in_the_pure_crystal": 27}, "3 THz": {"by_the_defects": 12, "by_their_mass_alone": 0.19, "by_their_bonds_alone": 14, "in_the_pure_crystal": 50}, "4 THz": {"by_the_defects": 0.75, "by_their_mass_alone": 0.028, "by_their_bonds_alone": 0.78, "in_the_pure_crystal": 70}}}, "lowest_resonance": "none up to 4.8 THz, below which over 90% of the pure crystal's heat is carried", "the_guest's_neighbours": [{"to": "4 As", "distance_Å": 2.45, "stretching_constant_eV_per_Å2": 4.9}], "Ga's_neighbours_in_the_pure_crystal": [{"to": "4 As", "distance_Å": 2.45, "stretching_constant_eV_per_Å2": 6.1}], "principal_stiffnesses_against_moving_that_atom_alone_eV_per_Å2": {"Zn": [7.2, 7.2, 7.2], "Ga in the pure crystal": [10.0, 10.0, 10.0]}}, "PBEsol": {"mean_conductivity_at_300_K_without_free_carriers_W_per_m_K": {"pure": 36.9, "1e17 per cm³": 36.9, "1e18 per cm³": 36.9, "1e19 per cm³": 36.6, "1e20 per cm³": 34.2, "1e21 per cm³": 24.8}, "defects_per_cm3_that_lower_it_by": {"a tenth": 1.5e+20, "half": "over 1e21"}, "with_1e20_defects_per_cm3": {"fall_at_300_K_percent": 7.3, "added_thermal_resistivity_at_300_K_m_K_per_kW": 2.1, "conductivity_at_300_K_with_part_of_the_scattering_W_per_m_K": {"the change of mass alone": 36.9, "the change of the bonds alone": 33.8}, "other_conductivities_W_per_m_K": {"at 200 K": {"pure": 61.0, "with_defects": 54.2}, "at 400 K": {"pure": 26.2, "with_defects": 24.8}, "at 600 K": {"pure": 16.1, "with_defects": 15.6}, "with boundaries that limit free paths to 20 nm, at 300 K": {"pure": 6.14, "with_defects": 5.83}, "with boundaries that limit free paths to 100 nm, at 300 K": {"pure": 13.6, "with_defects": 12.6}, "with boundaries that limit free paths to 1000 nm, at 300 K": {"pure": 25.8, "with_defects": 23.7}}, "below_which_half_of_the_heat_is_carried_by_relaxation_times_at_300_K": {"frequency_THz": {"pure": 1.6}, "free_path_nm": {"pure": 250}}, "mean_scattering_rates_of_phonons_at_300_K_per_ns": {"0.5 THz": {"by_the_defects": 0.0037, "by_their_mass_alone": 5.3e-05, "by_their_bonds_alone": 0.0037, "in_the_pure_crystal": 1.9}, "1 THz": {"by_the_defects": 0.076, "by_their_mass_alone": 0.0011, "by_their_bonds_alone": 0.08, "in_the_pure_crystal": 5.0}, "1.5 THz": {"by_the_defects": 1.0, "by_their_mass_alone": 0.011, "by_their_bonds_alone": 1.1, "in_the_pure_crystal": 11}, "2 THz": {"by_the_defects": 7.3, "by_their_mass_alone": 0.092, "by_their_bonds_alone": 9.3, "in_the_pure_crystal": 44}, "3 THz": {"by_the_defects": 15, "by_their_mass_alone": 0.2, "by_their_bonds_alone": 16, "in_the_pure_crystal": 70}, "4 THz": {"by_the_defects": 0.58, "by_their_mass_alone": 0.033, "by_their_bonds_alone": 0.62, "in_the_pure_crystal": 130}}}, "lowest_resonance": "none up to 4.3 THz, below which over 90% of the pure crystal's heat is carried", "the_guest's_neighbours": [{"to": "4 As", "distance_Å": 2.43, "stretching_constant_eV_per_Å2": 5.0}], "Ga's_neighbours_in_the_pure_crystal": [{"to": "4 As", "distance_Å": 2.46, "stretching_constant_eV_per_Å2": 5.9}], "principal_stiffnesses_against_moving_that_atom_alone_eV_per_Å2": {"Zn": [7.1, 7.1, 7.1], "Ga in the pure crystal": [9.3, 9.3, 9.3]}}}, "agreement": "At 300 K, 1e20 of these defects per cm³ lower the mean conductivity by 9.1% in r²SCAN, 11% in HSE06 and 7.3% in PBEsol. So the methods roughly agree on the added resistivity, whose largest value is 1.27 times the smallest. Beside that of the Ga that it replaces, the guest's mean stiffness is 26% lower in r²SCAN, 28% lower in HSE06 and 24% lower in PBEsol. In every method the change of the bonds alone scatters more than that of mass. None of them has a resonance in the range that was searched.", "structure": {"host": {"cell_in_Å": {"r²SCAN": {"a": 5.672}, "HSE06": {"a": 5.667}, "PBEsol": {"a": 5.683}}, "sites_in_r²SCAN": [["Ga", "4a", 0.0, 0.0, 0.0], ["As", "4c", 0.25, 0.25, 0.25]], "starting_structure": "a measured one from the Crystallography Open Database"}, "the_guest's_place_in_r²SCAN_as_fractions_of_the_cell": [0.0, 0.0, 0.0], "nearby_atoms_in_r²SCAN_in_Å_from_the_guest_with_x_along_a_and_y_in_the_plane_of_a_and_b": [["Zn", 0.0, 0.0, 0.0], ["As", 1.4, 1.4, 1.41], ["As", -1.41, -1.41, 1.41], ["As", -1.41, 1.4, -1.4], ["As", 1.4, -1.41, -1.4], ["Ga", 2.82, 2.82, 0.03], ["Ga", -2.82, -2.82, 0.03], ["Ga", -2.83, 0.03, -2.82], ["Ga", -0.03, 2.82, -2.82], ["Ga", 2.82, 0.03, 2.82], ["Ga", -0.03, -2.82, 2.82], ["Ga", 2.82, -2.83, -0.03], ["Ga", 0.03, -2.82, -2.82], ["Ga", 2.82, -0.03, -2.82], ["Ga", -2.83, 2.82, -0.03], ["Ga", -2.82, -0.03, 2.82], ["Ga", 0.03, 2.82, 2.82]]}, "notes": {"on all the methods": ["These values are for this defect alone, spread at random, with no clusters or precipitates. The higher concentrations may be far more than the crystal can dissolve.", "A charged defect comes with free carriers or with other defects that balance its charge, and their own scattering is left out, as is any heat that carriers conduct. For a shallow dopant, the free carriers can scatter more than the dopant does.", "The charge's pull on the ions is included only within the supercell. In 16 tests in r²SCAN, carrying it on to 11 Å by Coulomb's law typically raised the added resistivity by about 10% (from −4 to +21%), so it's probably a little low here, unless other charges screen that pull. The rates at the lowest frequencies typically rose by half, and at most nearly threefold, while some others fell. In 56 more tests it moved the lowest resonance by over 10% in about a tenth, and at most by a factor of two.", "Spin–orbit coupling is left out.", "In r²SCAN, the added resistivity at 1e20 per cm³ changes by 0.83% without the finest mesh of wavevectors, by relaxation times, and by 17% if the second neighbours' own force constants come from the strain alone. So the change in the bonds reaches far, and some of it probably lies beyond the atoms that were moved.", "The pure crystal's own force constants and scattering rates were calculated once beforehand, in 113 core-hours, which the runs below leave out.", "VASP prints its BRMIX warning once in a charged cell's first, rough run, since that starts from neutral atoms' density. That one is harmless."]}, "run_times": ["r²SCAN relaxation in VASP, 2 runs (64 to 216 atoms): 431 to 1,251 s each on 32 vCPUs (AMD EPYC, Intel Xeon).", "r²SCAN relaxation in VASP (64 atoms): 302 s on 16 vCPUs (AMD EPYC).", "r²SCAN force constants in VASP (64 atoms): 651 s on 16 vCPUs (Intel Xeon).", "the change in the force constants, and the supercell's stability, 4 runs: 1 to 2 s each on 4 vCPUs (AMD EPYC, Intel Xeon).", "r²SCAN force constants in VASP, 2 runs (216 atoms): 1,053 to 1,103 s each on 32 vCPUs (Intel Xeon).", "the T-matrix, and the Boltzmann equation in phono3py, 3 runs: 259 to 391 s each on 16 vCPUs (AMD EPYC, Intel Xeon).", "the scattering's phase shifts, for any resonances, 3 runs: 83 to 112 s each on 16 vCPUs (Intel Xeon).", "HSE06 relaxation in VASP (64 atoms): 388 s on 16 vCPUs (AMD EPYC).", "HSE06 force constants in VASP (64 atoms): 1,156 s on 16 vCPUs (Intel Xeon).", "PBEsol relaxation in VASP (64 atoms): 48 s on 16 vCPUs (Intel Xeon).", "PBEsol force constants in VASP (64 atoms): 381 s on 16 vCPUs (AMD EPYC)."]}